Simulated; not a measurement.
{"formula": "TiTaO4", "space_group": "Cmm2", "property": "lattice thermal conductivity", "of": {"temperature_K": 300}, "method": {"name": "harmonic phonons by finite displacements in r²SCAN+U", "program": "Our DFT code for the forces and phonopy 4.13 for the interpolation, with our own scripts for the force constants and sums", "known_error": "In our tests of r²SCAN, 11 of 136 crystals with a measured structure had an imaginary mode, and in 7 crystals whose lowest mode was at 20i to 73i cm⁻¹, VASP's lay within 9 cm⁻¹ of it."}, "notes": ["Its magnetic state has less symmetry than its space group, as has any distortion that comes with it, which can split modes, and where it makes two kinds of one named point, the softer is listed.", "The values leave out spin–orbit coupling.", "The remaining notes are on the crystal's structure and ground state.", "r²SCAN+U can choose the wrong magnetic order, or give one to a crystal that really has none.", "A U can give moments to a compound with one d electron that really has none, as it does the metal SrVO₃, and VO₂, whose ions really pair."], "caution": "Some of these results are doubtful; see the notes after them.", "values": {"conductivity_W_per_m_K": null}, "structure": {"cell": {"a": 6.649, "b": 6.706, "c": 9.225}, "sites": [["Ti", "2a", 0, 0, 0], ["Ti", "2a", 0, 0, 0.3238], ["Ti", "2b", 0, 0.5, 0.4941], ["Ta", "2a", 0, 0, 0.6552], ["Ta", "2b", 0, 0.5, 0.1708], ["Ta", "2b", 0, 0.5, 0.8311], ["O", "4d", 0.1999, 0, 0.8224], ["O", "4d", 0.2003, 0, 0.5033], ["O", "4d", 0.2051, 0, 0.1549], ["O", "4e", 0, 0.2991, 0.3221], ["O", "4e", 0, 0.2977, 0.6703], ["O", "4e", 0, 0.3103, 0.9923]], "relaxed_in": "r²SCAN+U (U = 1.4 eV on Ti)", "starting_structure": "a guess, made by putting other elements into another crystal's structure, and relaxing or resizing it with learned potentials"}, "ground_state": {"method": "r²SCAN+U", "program": "our DFT code", "energy_above_hull_meV_per_atom": 9, "magnetic_order": "antiferromagnetic", "kind_of_order_is_decided_in_this_method": false}, "notes_on_the_results": {"notes": ["No conductivity was calculated, since the Boltzmann equation needs every phonon to be real.", "There are imaginary modes at 8 of the 8 wavevectors that were calculated. The lowest calculated mode is 571i cm⁻¹ at Γ. It has 87% of its kinetic energy on O. O moves furthest. So the crystal, as calculated, would distort at 0 K. But the noise in the force constants is put at 0.16 eV/Å², far above the usual. With a Hubbard U that can mean that the slightest shifts rearrange the electrons, so that the forces aren't proportional to them. The size of that frequency then means little.", "With a Hubbard U, so large an imaginary mode, beside unusually noisy force constants, may mean that the electrons' calculated state is itself unstable, or nearly so, to an order of charges or orbitals that its cell or symmetry leaves out. It then doesn't show that the real crystal distorts. So none of its frequencies counts as a value.", "The remaining notes are on the crystal's structure and ground state.", "The crystal lies 9 meV per atom above another structure of this formula, one from the Materials Project in space group I4_1md.", "The magnetic order is undecided, since the lowest states are too close to rank with confidence.", "The gap depends on the order: in r²SCAN+U and on the same k-points, another state, with a net moment of 1.0 μB per formula unit, has a gap that is 0.29 eV narrower."]}, "run_times": {"this_property": ["Our DFT code, r²SCAN+U single point, 487 runs (spin-polarised): from 76 s (36 atoms, 160 k-points) to 15 min (72 atoms, 80 k-points) on 16 vCPUs (AMD EPYC), summing to 42 h.", "Our DFT code, PBEsol+U single point, 5 runs (36 atoms, spin-polarised): from 18 s (24 k-points) to 69 s (96 k-points) on 16 vCPUs (AMD EPYC), summing to 2.6 min.", "Our DFT code, PBEsol+U search for the lowest filling of the orbitals, 2 runs (36 atoms, spin-polarised, light settings): 3.8 min (8 k-points) and 5.0 min (9 k-points) on 4 vCPUs (AMD EPYC).", "Our DFT code, PBEsol+U relaxation, 2 runs (36 atoms, spin-polarised): 48 s (30 k-points, 5 steps) and 81 s (24 k-points, 12 steps) on 16 vCPUs (AMD EPYC).", "Our DFT code, PBEsol+U single point with band energies, 2 runs (36 atoms, 96 k-points, spin-polarised): 1.7 min (bands at 101 k-points) and 2.0 min (bands at 82 k-points) on 16 vCPUs (AMD EPYC).", "Our DFT code, PBEsol+U DFPT permittivity and Born charges with their ground state (36 atoms, 48 k-points, 64-point k-mesh for the field's response in a reduced basis, spin-polarised): 15 min on 16 vCPUs (AMD EPYC).", "phonopy, phonon spectrum and thermal properties from given force constants (18 atoms): 24 s on 4 vCPUs (Intel Xeon).", "phonopy, phonon density of states from given force constants (18 atoms): 9 s on 4 vCPUs (Intel Xeon).", "Together these used 683 vCPU-hours."]}}